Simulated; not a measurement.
{"formula": "MgTaVO6", "space_group": "P4_2nm", "property": "large polarons", "method": {"name": "r²SCAN, by Fröhlich's model and Feynman's solution of it, from the band masses, the Born charges and the vibrations at Γ", "program": "dft", "known_error": "In our tests on six simple semiconductors and halides, the electrons' coupling lay within 20% of the value that follows from measurements in five (listed by Devreese, arXiv:cond-mat/0004497) and was half of it in CuCl (whose measured phonon we took from memory), and holes, edges of d or f bands and compounds of Pb, Bi or Po weren't tested."}, "notes": ["Spin–orbit coupling is left out. Where an edge is made of the levels of Ta, other than s levels, it can change that carrier's mass severalfold, and the other values change with the mass.", "Masses are in electron masses, at the polar phonons' energy from each band edge, and α is the Fröhlich coupling. The model leaves out short-range forces, which can trap a carrier whatever its α.", "Here k is in the reciprocal vectors of the cell that is given.", "The remaining notes are on the crystal's structure and ground state.", "The gap in r²SCAN is typically 20 to 30% too narrow, by our tests."], "caution": "Some of these results are doubtful; see the notes after them.", "values": {"electron_frohlich_coupling": null, "electron_polaron_binding_meV": null, "electron_polaron_mass_m_e": null, "hole_frohlich_coupling": null, "hole_polaron_binding_meV": null, "hole_polaron_mass_m_e": null, "mean_longitudinal_polar_phonon_meV": null}, "structure": {"cell": {"a": 4.637, "c": 8.896}, "sites": [["Mg", "2a", 0, 0, 0], ["Ta", "2a", 0, 0, 0.3328], ["V", "2a", 0, 0, 0.6686], ["O", "4c", 0.1866, 0.1866, 0.513], ["O", "4c", 0.1978, 0.1978, 0.8217], ["O", "4c", 0.2109, 0.2109, 0.1792]], "relaxed_in": "r²SCAN", "starting_structure": "a calculated one from the Alexandria database"}, "ground_state": {"method": "r²SCAN", "program": "dft", "energy_above_hull_meV_per_atom": 96, "magnetic_order": "none"}, "notes_on_the_results": {"notes": ["A vibration at Γ is imaginary, at 179i cm⁻¹, so the crystal would distort. That vibration's kinetic energy is 40% V, 38% Ta and 19% O.", "ε∞ is 6.87. What follows is for the undistorted crystal, and leaves out any vibration that stays imaginary with the long wave's own field. By the others, 1/ε∞ − 1/ε₀, as a mean over directions, is 0.144. The longitudinal polar modes that screen most lie between 54 and 98 meV. Of all this, only ε∞ counts as a value.", "Electrons, at a point near k = (0.24, 0, 0): the conductivity mass is 2.1, and α uses ⟨√m⟩² = 2.2. Summed over the polar modes, α is 2.85, and with a mean phonon of 82 meV the length √(ħ/2mω) is 4.6 Å. The polaron is bound by 242 meV, and its mass is 4.1. With the band's anisotropy, the coupling is taken to add to the polaron's mass as α = 3.18 would in a round band. By direction and band, the masses run from about 1.5 to 5.1 or more, so one mass stands for them only roughly. So heavy a carrier, with so short a length, may really be a small polaron, which this model doesn't describe. None of these numbers for the electrons counts as a value, since the crystal would distort, and since in r²SCAN another valley at Γ, or a flat stretch of the band, lies within 0.05 eV of their edge, and the model leaves that out.", "Holes, at Γ: the conductivity mass is 2.2, and α uses ⟨√m⟩² = 2.2. Summed over the polar modes, α is 2.82, and with a mean phonon of 82 meV the length √(ħ/2mω) is 4.6 Å. The polaron is bound by 240 meV, and its mass is 3.9. So heavy a carrier, with so short a length, may really be a small polaron, which this model doesn't describe. None of these numbers for the holes counts as a value, since the crystal would distort.", "With so narrow a calculated gap, ε∞ and a light band's mass can be far off, and the polarons' values with them."]}, "run_times": {"this_property": ["r²SCAN DFPT Γ-point phonons, permittivity and Born charges with their ground state (18 atoms, 128 k-points, further k-points of its own for the field's response): 2.3 min on 16 vCPUs (Intel Xeon).", "r²SCAN single point with band energies (18 atoms, 75 k-points, bands at 99 k-points): 24 s on 16 vCPUs (Intel Xeon).", "r²SCAN single point with band energies, 4 runs (18 atoms, 75 k-points): from 4 s (bands at 1 k-point) to 11 s (bands at 49 k-points) on 4 vCPUs (AMD EPYC), summing to 26 s.", "Together these used 45 vCPU-minutes."]}}